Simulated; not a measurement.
{"formula": "Mn3Sb", "space_group": "Pm-3m", "property": "magnetic ground state among collinear orders", "method": {"name": "r²SCAN", "program": "dft", "known_error": "On metals of V to Ni other than oxides and halides in our tests, it told rightly whether a magnet has a net moment or is an antiferromagnet in 82 of 96, made strong magnets' net moments 14% too large on average, and gave moments to 13 of 22 that have no magnetic order. Its competing phases and elements may have used one too. Put on one zero, their energies agreed within 0.13 meV per atom in nine of ten, but about one magnetic run in fifty ended in another state."}, "notes": ["The moments are spins alone, and a site's is that within a sphere whose radius is about 0.4 of its atom's shortest bond.", "The values with spin–orbit coupling rest on a further run, with no atom moved and the spins started along c. All the others leave it out.", "Moments that are too large can reverse the polarisation's sign, as they do in iron.", "In our tests r²SCAN made most magnetic metals' net moments too large, a few by over half. A weak moment can be several times too large, and even a large one may not be real.", "r²SCAN's large moments on Mn made several metals' volumes over 5% too large in our tests."], "caution": "Some of these results are doubtful; see the notes after them.", "values": {"magnetic_order": "ferrimagnetic", "kind_of_order_is_decided_in_this_method": true, "net_moment_μB_per_formula_unit": 3.17, "magnetisation_T": 0.57, "site_moments_μB": {"Mn": [3.61, -4.0]}, "spin_polarisation_at_fermi_level_percent": -49, "with_spin_orbit": {"sizes_of_spin_moments_μB": {"Mn": {"from": 3.61, "to": 3.99}}, "net_spin_moment_μB_per_formula_unit": 3.18}, "without_it_on_the_same_k_points": {"sizes_of_spin_moments_μB": {"Mn": {"from": 3.61, "to": 3.99}}, "net_spin_moment_μB_per_formula_unit": 3.18}, "list_of_orders": [{"order": "the ground state's order (spins opposed in 2/3 of the Mn–Mn pairs at 2.87 Å and none of the other Mn–Mn pairs at 4.06 Å)", "energy_meV_per_magnetic_atom": -114}, {"order": "spins opposed in 1/3 of the Mn–Mn pairs at 2.87 Å and 1/3 of the other Mn–Mn pairs at 4.06 Å", "energy_meV_per_magnetic_atom": -109}, {"order": "spins opposed in 2/3 of the Mn–Mn pairs at 2.87 Å and 1/3 of the other Mn–Mn pairs at 4.06 Å", "energy_meV_per_magnetic_atom": -64}, {"order": "parallel spins", "energy_meV_per_magnetic_atom": 0}]}, "structure": {"cell": {"a": 4.022}, "sites": [["Mn", "3c", 0, 0.5, 0.5], ["Sb", "1a", 0, 0, 0]], "relaxed_in": "r²SCAN", "starting_structure": "a calculated one from the Materials Project"}, "measured": ["The measured magnetic order is antiferromagnetic, in a triangular pattern of equal moments, by neutron diffraction (Goncharov and Trukhanov, 2020).", "A real order can be non-collinear, or repeat over a longer distance than any of the few arrangements that are calculated."], "ground_state": {"method": "r²SCAN", "program": "dft", "energy_above_hull_meV_per_atom": 57}, "notes_on_the_results": {"notes": ["By their coarse meshes of k-points, the list's energies can be several meV off.", "The polarisation is averaged over about 0.1 eV, and is negative since it favours the minority spin.", "The crystal lies 57 meV per atom above another structure of this formula, one built by analogy with a form of Mn₃As, in space group Cmcm.", "Spins are opposed in 2/3 of the Mn–Mn pairs at 2.84 Å and in none at 4.02 Å.", "This is the lowest state found from five collinear starts. The list's distances and energies, per Mn, are from rougher runs with fewer k-points, on the structure relaxed from parallel spins. With the two compared states relaxed and with the full k-points, this state lies 119 meV per Mn below parallel spins. The list leaves out further states, from −29 up.", "By our own fit to the orders' energies, the couplings compete. So a non-collinear order, which this search leaves out, is likely to be lower.", "In its magnetic order, a distortion strains the crystal by up to 1.5%, which is averaged out in the structure that is given."]}}